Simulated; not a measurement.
{"formula": "LiIO3", "space_group": "P4_2/n", "property": "lattice thermal conductivity", "of": {"temperature_K": 600}, "method": {"name": "the phonons' Boltzmann equation with three-phonon, four-phonon and isotope scattering, and wave-like tunnelling between branches, on forces from r²SCAN", "program": "The DFT code, phono3py 4.13 and FourPhonon 1.3, with our own scripts for the force constants", "known_error": "In our tests near 300 K, some in PBEsol, crystals that were too anharmonic for this method or had imaginary modes came out at 0.3 to 4 times the measured value."}, "notes": ["An element's sites are numbered in the order in which the structure lists them.", "Wavevectors q are in the reciprocal axes of the conventional cell.", "The values leave out spin–orbit coupling.", "The remaining notes are on the crystal's structure and ground state.", "The gap in r²SCAN is typically 20 to 30% too narrow, by our tests."], "caution": "Some of these results are doubtful; see the notes after them.", "values": {"conductivity_W_per_m_K": null}, "structure": {"origin_choice": 2, "cell": {"a": 9.786, "c": 6.117}, "sites": [["Li", "8g", 0.069, 0.2282, 0.1017], ["I", "8g", 0.0328, 0.7424, 0.3823], ["O", "8g", 0.0556, 0.3431, 0.8384], ["O", "8g", 0.0823, 0.2977, 0.3948], ["O", "8g", 0.1192, 0.8338, 0.9364]], "relaxed_in": "r²SCAN", "starting_structure": "a measured one from the Crystallography Open Database"}, "ground_state": {"method": "r²SCAN", "program": "dft", "energy_above_hull_meV_per_atom": 0, "magnetic_order": "none"}, "notes_on_the_results": {"notes": ["The conductivity isn't settled, since at 600 K the calculated widths of its phonons are on average 21.7% of their frequencies, counting none as over 100%, and we trust this perturbation theory only up to 8%. Without four-phonon scattering, whose calculated rates are unsure once they are so high, the mean width would be 10.3%. The fitted force constants give no imaginary phonon.", "The solution itself came to 0.79 W/(m K), as a mean over directions. That and the figures below may be far off, and count as no values. In our tests, crystals that were too anharmonic mostly came out at 0.4 to 0.9 times their measured conductivities, but CuI at 4 times. The force constants were fitted to the forces in 36 randomly displaced supercells, with Born charges found by perturbation theory with r²SCAN.", "By direction, the solution came to 0.73 W/(m K) in the plane of a and b, and 0.89 along c.", "The heat capacity is 2.59 MJ/(m³ K). In displacements as large as classical thermal motion's, the cubic forces are 25% of the harmonic ones. The strongest bonds set that figure, which says little of a loosely held atom. Over all the modes, most of which carry little heat, the phonons' widths are on average 21.7% of their frequencies, and would be 10.3% without four-phonon scattering. Four-phonon collisions make 39% of the scattering of those that carry the heat.", "Half of the heat is carried by phonons below 56 cm⁻¹, and nine tenths below 387, in a spectrum that reaches 848 and whose widest gap runs from 549 to 758. Half is carried by free paths of over 0.42 nm, in modes that hold 2.9% of the heat capacity. Half is carried by phonons that are faster than 1.5 km/s, and half by those that live longer than 0.38 ps. These medians follow whichever modes still carry the heat, so more scattering can raise them.", "By frequency, in steps of 50 cm⁻¹ from zero, the shares of the heat are 48, 15, 3, 9, 5, 2, 5, 4, 2 and 3%, with 3% above 500. By branch, counted from the lowest at each wavevector, the first 6 carry 12, 11, 20, 3, 2 and 2%, and the other 114 together 51%.", "These are the 8 modes with the largest shares of the heat on this mesh of 175 wavevectors, each with its number of equivalent wavevectors, its frequency, speed and lifetime, and their joint share: branch 3 at q = (0, 0, 1/7), ×2, 33 cm⁻¹, 3.9 km/s, 3.6 ps, 7.3%; branch 3 at q = (1/5, 0, 0), ×4, 20 cm⁻¹, 2.9 km/s, 3.4 ps, 6.1%; branch 2 at q = (1/5, 0, 0), ×4, 15 cm⁻¹, 2.2 km/s, 2.9 ps, 3.1%; branch 3 at q = (1/5, 0, 1/7), ×8, 37 cm⁻¹, 3.3 km/s, 0.65 ps, 2.9%; branch 1 at q = (1/5, 0, 1/7), ×8, 18 cm⁻¹, 1.7 km/s, 2.0 ps, 2.3%; branch 1 at q = (1/5, 1/5, 0), ×4, 15 cm⁻¹, 1.5 km/s, 4.9 ps, 2.2%; branch 1 at q = (1/5, 0, 0), ×4, 12 cm⁻¹, 1.7 km/s, 2.3 ps, 1.5%; branch 2 at q = (1/5, 1/5, 1/7), ×8, 25 cm⁻¹, 1.7 km/s, 1.2 ps, 1.3%. The modes nearest Γ also stand for the longer waves that the mesh misses, so their shares, and those of the lowest frequencies, depend on the mesh. The four-phonon rates are sampled at random, so the lifetime and share of a mode that is scattered mostly that way can be far off.", "It would be 14% higher without four-phonon scattering, the same with one isotope of each element, and the same by relaxation times, which treat every collision as resisting the flow. Tunnelling between modes gives 84% of it, or 0.66 W/(m K), which is left out of the shares of the heat above. Our own correction for the longest sound waves, which phono3py's mesh samples poorly, gives 2% of the conductivity. In grains of 100 nm, whose walls scatter every phonon, it is 0.78 W/(m K), or 99% as much. That includes 0.66 W/(m K) of tunnelling, which was calculated again with the walls' scattering added to the modes' widths. Of the heat in those grains, tunnelling aside, half is carried below 60 cm⁻¹ and nine tenths below 388, and the lowest three branches carry 40%. With tunnelling, the conductivity within such a grain is 0.73 W/(m K) along a, 0.73 along b and 0.88 along c. Tunnelling isn't calculated again for the mean values without four-phonon scattering and with one isotope of each element, but is held at 0.66 W/(m K).", "By the fitted force constants, the lowest optical mode at Γ is 41 cm⁻¹, moving the atoms mostly perpendicular to c, with 60% of its kinetic energy on I and 39% on O (15% on O1 and 13% on O2); and the lowest mode of the waves that double the cell, at M, is 20 cm⁻¹, moving the atoms mostly along c, with 63% of its kinetic energy on I and 34% on O (16% on O3). Under 40 cm⁻¹ the fit can be off by tens of cm⁻¹, and can hide a weak instability. A mode can be low because its atoms are heavy, so these shares needn't show which atom is held most loosely.", "At 600 K its phonons are strongly damped. Heat then also shifts their frequencies, which is left out, and can change the value by a third or more.", "A separate calculation of its harmonic spectrum, by frozen waves, found no imaginary mode at its own wavevectors."]}, "run_times": {"this_property": ["Drawing of randomly displaced supercells: 4 s on 4 vCPUs (AMD EPYC).", "r²SCAN single point, 40 runs: from 7 s (120 atoms, 2 k-points) to 79 s (200 atoms, 4 k-points) on 16 vCPUs, summing to 18 min.", "r²SCAN DFPT permittivity and Born charges with their ground state (40 atoms, 16 k-points, further k-points of its own for the field's response): 13 s on 16 vCPUs (AMD EPYC).", "phono3py and FourPhonon, phonon Boltzmann transport with three-phonon scattering and randomly sampled four-phonon processes, after a fit of force constants to given forces (40 atoms, 175 three-phonon q-points): 12 min on 16 vCPUs (AMD EPYC).", "Together these used 8.0 vCPU-hours."]}}